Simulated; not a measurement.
{"material": "TiRe on AlN(10-10)", "family": "contacts to nitride semiconductors", "design": {"semiconductor": "AlN", "face": "(10-10)", "contact": "TiRe"}, "name": "TiRe on AlN(10-10)", "semiconductor": "AlN", "semiconductor_face": "(10-10)", "contact": "TiRe", "contact_structure": "relaxed from COD 1523516", "contact_space_group": "Pm-3m", "spin": "none, so any magnetic order is left out", "terminating_element": null, "segregated_element": null, "method": "Periodic cells of alternating semiconductor and contact, each with two interfaces and its own orientation of the contact, which takes the strain. The learned potential PET-MAD chose each cell's endings and arrangement. Our DFT code then relaxed all but the semiconductor's middle in r²SCAN (PAW, 480 eV). A barrier joins r²SCAN's Fermi level to the bulk's HSE06 band edges through the electrostatic potential in that middle, with spin–orbit coupling in the valence edge. It and the interface energy are means of the cell's two interfaces. The interface energy is against the bulk semiconductor and the strained contact, whose strain energy is the learned potential's, at the chemical potentials given, which are in the middle of any range that is left free, and against the pure element for any added atoms. That with no reservoir has each cell at the potentials that favour it least, of those that the two crystals allow. A relaxation has settled once its forces are under 0.12 eV/Å and the next step promises under 0.03 eV, or once they are under 0.35 eV/Å and two steps have gained under 0.03 eV.", "check_against_measurements": {"summary": "This method failed its comparison with measurements on such contacts. Against published electron barriers of 13 contacts on GaN and AlN, it was 1.16 eV off (root mean square), though studies of n-type and p-type layers differ by more than that among themselves. Within one study, the difference between two contacts was 1.00 eV off, which is worse than the 0.42 eV of predicting none. AlGaN₂, BN, most compounds and interface energies are unchecked. That comparison came before the search was made to favour stoichiometric faces, and a rerun of most of its cases was still worse than predicting none. The calculated gaps of GaN and AlN are 3.15 and 5.61 eV, against a measured 3.43 (Liu et al., MRS Proceedings) and 6.02 (Physical Review B 82, 075208, 2010). So these values are this method's, and aren't known to be a real contact's.", "properties": {}}, "notes": ["with one cell, the barrier is that of the arrangement found, and another search could give a different one", "every interface is clean and at 0 K; the search lets the outer 3 to 4 Å of each crystal mix, which for a reactive metal can take up most or all of the contact, as that may be only 11 Å thick", "the search is short and can miss the lowest arrangement, and the barriers have no image lowering or band bending", "the k-mesh is shifted to leave out the zone's centre, so states at a band's very edge aren't sampled; a negative barrier means that the Fermi level lies in the band, and its size is rough", "VASP supplied the band edges' small steps from the k-mesh to the true extrema, and the spin–orbit shift", "in choosing the cells, any more or less N than a stoichiometric face has was priced at whichever end of the semiconductor's range of chemical potentials favours it least"], "electron_barrier_eV": 2.41, "hole_barrier_eV": 3.2, "hse06_band_gap_eV": 5.61, "interface_energy_J_per_m2": 2.0, "interface_energy_with_no_reservoir_J_per_m2": 2.34, "values_are": "means over the cells", "cells_without_a_result": 0, "barrier_standard_error_eV": 0.27, "barrier_standard_error_is": "from the 0.27 eV by which such a contact's cells usually scatter", "chemical_potentials_against_the_elements_eV": {"Al": -1.63, "N": -1.63, "Ti": -0.44, "Re": -0.44}, "cells": [{"contact_face": "(100)", "contact_strains_percent": [6.8, 0.1], "area_angstrom2": 61.8, "formula": "Al80N80Re24Ti30", "electron_barrier_eV": 2.41, "hole_barrier_eV": 3.2, "interface_energy_J_per_m2": 2.0, "k_mesh": [4, 4, 1], "largest_force_eV_per_angstrom": 0.1, "relaxation_settled": true, "thickest_mixed_layer_angstrom": 0.0, "contact_atoms": 54, "contact_atoms_over_3.6_angstrom_from_the_semiconductors": 30, "structure_from_the_learned_potential": {"lattice_angstrom": [[6.212, 0.0, 0.0], [0.0, 9.947, 0.0], [-1.55, 2.481, 40.697]], "species": ["Ti", "Ti", "Ti", "Ti", "Ti", "Ti", "Re", "Re", "Re", "Re", "Re", "Re", "Ti", "Ti", "Ti", "Ti", "Ti", "Ti", "N", "N", "Al", "Al", "Al", "Al", "N", "N", "Al", "Al", "N", "N", "N", "N", "Al", "Al", "N", "N", "Al", "Al", "Al", "Al", "N", "N", "Al", "Al", "N", "N", "N", "N", "Al", "Al", "N", "N", "Al", "Al", "Al", "Al", "N", "N", "Al", "N", "Al", "N", "Al", "N", "Al", "N", "Al", "N", "Al", "N", "Al", "N", "Al", "N", "Al", "N", "Al", "N", "Al", "N", "Al", "N", "Al", "N", "Al", "N", "Al", "N", "Al", "N", "Al", "N", "Al", "N", "Al", "N", "Al", "N", "Al", "N", "Al", "N", "Al", "N", "Al", "N", "Al", "N", "Al", "N", "Al", "N", "Al", "N", "Al", "N", "Al", "N", "Al", "N", "Al", "N", "Al", "N", "Al", "N", "Al", "N", "Al", "N", "Al", "N", "Al", "N", "Al", "N", "Al", "N", "N", "N", "Al", "Al", "Al", "Al", "N", "N", "Al", "Al", "N", "N", "N", "N", "Al", "Al", "N", "N", "Al", "Al", "Al", "Al", "N", "N", "Al", "Al", "N", "N", "N", "N", "Al", "Al", "N", "N", "Al", "Al", "Al", "Al", "N", "N", "Ti", "Ti", "Ti", "Ti", "Ti", "Ti", "Re", "Re", "Re", "Re", "Re", "Re", "Ti", "Ti", "Ti", "Ti", "Ti", "Ti", "Re", "Re", "Re", "Re", "Re", "Re", "Ti", "Ti", "Ti", "Ti", "Ti", "Ti", "Re", "Re", "Re", "Re", "Re", "Re"], "cartesian_positions_angstrom": [[4.66, 8.558, -17.358], [1.554, 8.558, -17.358], [1.555, 1.966, -17.338], [4.66, 1.966, -17.338], [1.555, 5.258, -17.283], [4.661, 5.258, -17.283], [3.107, 0.284, -15.872], [0.001, 0.284, -15.872], [3.106, 6.984, -15.762], [6.212, 6.984, -15.762], [3.106, 3.535, -15.739], [6.212, 3.535, -15.739], [4.661, 8.77, -14.353], [1.556, 8.77, -14.353], [1.557, 1.691, -14.293], [4.663, 1.691, -14.293], [1.555, 5.307, -14.256], [4.661, 5.307, -14.255], [0.0, 0.244, -13.558], [3.106, 0.244, -13.558], [0.003, 3.439, -12.948], [3.109, 3.439, -12.948], [3.109, 7.123, -12.892], [0.003, 7.123, -12.892], [3.108, 5.298, -12.777], [0.002, 5.298, -12.777], [-0.001, 9.918, -11.485], [3.105, 9.918, -11.485], [3.105, 8.024, -11.238], [-0.001, 8.024, -11.238], [3.104, 3.123, -11.09], [-0.002, 3.123, -11.09], [3.105, 5.0, -10.94], [-0.001, 5.0, -10.94], [4.657, 0.56, -10.538], [1.551, 0.56, -10.538], [4.657, 2.453, -10.32], [1.551, 2.453, -10.32], [1.552, 7.497, -10.283], [4.658, 7.497, -10.283], [4.658, 5.618, -10.169], [1.552, 5.618, -10.169], [4.658, 9.962, -8.599], [1.552, 9.962, -8.599], [4.658, 8.084, -8.527], [1.552, 8.084, -8.527], [1.552, 3.058, -8.521], [4.658, 3.058, -8.521], [4.658, 4.965, -8.412], [1.552, 4.965, -8.412], [3.104, 0.592, -7.695], [6.21, 0.592, -7.695], [3.105, 2.482, -7.62], [6.211, 2.482, -7.62], [6.211, 7.485, -7.611], [3.105, 7.485, -7.611], [-0.001, 5.578, -7.576], [3.105, 5.578, -7.576], [3.106, 0.018, -5.844], [3.106, 8.07, -5.836], [3.106, 4.979, -5.794], [3.106, 3.079, -5.836], [6.212, 0.018, -5.844], [6.212, 8.07, -5.836], [6.212, 4.979, -5.794], [6.212, 3.079, -5.836], [1.553, 7.475, -4.931], [1.553, 5.576, -4.931], [1.553, 2.501, -4.931], [1.553, 0.602, -4.931], [4.659, 7.475, -4.931], [4.659, 5.576, -4.931], [4.659, 2.501, -4.931], [4.659, 0.602, -4.931], [4.659, 0.014, -3.138], [4.659, 8.062, -3.138], [4.659, 4.988, -3.138], [4.659, 3.089, -3.138], [1.553, 0.014, -3.138], [1.553, 8.062, -3.138], [1.553, 4.988, -3.138], [1.553, 3.089, -3.138], [3.106, 7.475, -2.242], [3.106, 5.576, -2.242], [3.106, 2.501, -2.242], [3.106, 0.602, -2.242], [6.212, 7.475, -2.242], [6.212, 5.576, -2.242], [6.212, 2.501, -2.242], [6.212, 0.602, -2.242], [6.212, 0.014, -0.448], [6.212, 8.062, -0.448], [6.212, 4.988, -0.448], [6.212, 3.089, -0.448], [3.106, 0.014, -0.448], [3.106, 8.062, -0.448], [3.106, 4.988, -0.448], [3.106, 3.089, -0.448], [4.659, 7.475, 0.448], [4.659, 5.576, 0.448], [4.659, 2.501, 0.448], [4.659, 0.602, 0.448], [1.553, 7.475, 0.448], [1.553, 5.576, 0.448], [1.553, 2.501, 0.448], [1.553, 0.602, 0.448], [1.553, 0.014, 2.242], [1.553, 8.062, 2.242], [1.553, 4.988, 2.242], [1.553, 3.089, 2.242], [4.659, 0.014, 2.242], [4.659, 8.062, 2.242], [4.659, 4.988, 2.242], [4.659, 3.089, 2.242], [6.212, 7.475, 3.138], [6.212, 5.576, 3.138], [6.212, 2.501, 3.138], [6.212, 0.602, 3.138], [3.106, 7.475, 3.138], [3.106, 5.576, 3.138], [3.106, 2.501, 3.138], [3.106, 0.602, 3.138], [3.106, 0.014, 4.931], [3.106, 8.062, 4.931], [3.106, 4.988, 4.931], [3.106, 3.089, 4.931], [6.212, 0.014, 4.931], [6.212, 8.062, 4.931], [6.212, 4.988, 4.931], [6.212, 3.089, 4.931], [1.553, 7.467, 5.794], [1.553, 5.566, 5.837], [1.553, 2.506, 5.844], [1.553, 0.611, 5.835], [4.659, 7.467, 5.794], [4.658, 5.566, 5.837], [4.659, 2.506, 5.844], [4.658, 0.611, 5.835], [4.66, 8.066, 7.576], [1.554, 8.066, 7.576], [4.66, 9.974, 7.61], [1.554, 9.974, 7.61], [4.66, 4.971, 7.62], [1.554, 4.971, 7.62], [4.66, 3.08, 7.694], [1.554, 3.08, 7.694], [3.107, 7.453, 8.412], [6.213, 7.453, 8.412], [3.106, 5.546, 8.521], [6.212, 5.546, 8.521], [6.212, 0.627, 8.525], [3.107, 0.627, 8.525], [0.001, 2.505, 8.6], [3.107, 2.505, 8.6], [3.108, 8.109, 10.168], [0.002, 8.109, 10.168], [0.002, 9.987, 10.281], [3.108, 9.987, 10.281], [0.001, 4.943, 10.321], [3.107, 4.943, 10.321], [0.002, 3.049, 10.538], [3.108, 3.049, 10.538], [1.555, 7.492, 10.939], [4.661, 7.491, 10.939], [4.659, 5.613, 11.092], [1.553, 5.613, 11.092], [4.661, 0.567, 11.235], [1.555, 0.567, 11.235], [1.555, 2.461, 11.484], [4.661, 2.461, 11.484], [1.558, 7.792, 12.778], [4.664, 7.792, 12.778], [4.663, 9.617, 12.891], [1.557, 9.617, 12.891], [4.665, 5.933, 12.948], [1.559, 5.933, 12.948], [1.555, 2.736, 13.563], [4.66, 2.736, 13.563], [3.111, 7.8, 14.255], [0.005, 7.8, 14.255], [3.11, 4.181, 14.29], [0.004, 4.181, 14.29], [3.108, 1.316, 14.355], [0.002, 1.316, 14.355], [4.659, 6.027, 15.74], [1.553, 6.027, 15.74], [4.659, 9.474, 15.767], [1.553, 9.474, 15.767], [1.555, 2.775, 15.877], [4.661, 2.775, 15.877], [3.106, 7.746, 17.289], [0.0, 7.746, 17.289], [3.106, 4.455, 17.34], [6.212, 4.455, 17.34], [3.106, 1.099, 17.364], [0.0, 1.099, 17.364], [1.554, 6.103, 18.816], [1.555, 2.775, 18.857], [1.554, 9.386, 18.828], [4.66, 6.103, 18.816], [4.661, 2.775, 18.857], [4.66, 9.386, 18.828], [0.003, 4.442, 20.35], [0.003, 1.102, 20.351], [0.003, 7.74, 20.352], [3.109, 4.442, 20.35], [3.109, 1.102, 20.351], [3.109, 7.74, 20.352], [1.556, 6.099, 21.884], [1.557, 2.772, 21.844], [1.557, 9.382, 21.875], [4.662, 6.099, 21.884], [4.663, 2.772, 21.844], [4.663, 9.382, 21.875]]}, "structure_relaxed_in_r2scan": {"lattice_angstrom": [[6.212, 0.0, 0.0], [0.0, 9.947, 0.0], [-1.547, 2.477, 40.578]], "species": ["Ti", "Ti", "Ti", "Ti", "Ti", "Ti", "Re", "Re", "Re", "Re", "Re", "Re", "Ti", "Ti", "Ti", "Ti", "Ti", "Ti", "N", "N", "Al", "Al", "Al", "Al", "N", "N", "Al", "Al", "N", "N", "N", "N", "Al", "Al", "N", "N", "Al", "Al", "Al", "Al", "N", "N", "Al", "Al", "N", "N", "N", "N", "Al", "Al", "N", "N", "Al", "Al", "Al", "Al", "N", "N", "Al", "N", "Al", "N", "Al", "N", "Al", "N", "Al", "N", "Al", "N", "Al", "N", "Al", "N", "Al", "N", "Al", "N", "Al", "N", "Al", "N", "Al", "N", "Al", "N", "Al", "N", "Al", "N", "Al", "N", "Al", "N", "Al", "N", "Al", "N", "Al", "N", "Al", "N", "Al", "N", "Al", "N", "Al", "N", "Al", "N", "Al", "N", "Al", "N", "Al", "N", "Al", "N", "Al", "N", "Al", "N", "Al", "N", "Al", "N", "Al", "N", "Al", "N", "Al", "N", "Al", "N", "Al", "N", "Al", "N", "N", "N", "Al", "Al", "Al", "Al", "N", "N", "Al", "Al", "N", "N", "N", "N", "Al", "Al", "N", "N", "Al", "Al", "Al", "Al", "N", "N", "Al", "Al", "N", "N", "N", "N", "Al", "Al", "N", "N", "Al", "Al", "Al", "Al", "N", "N", "Ti", "Ti", "Ti", "Ti", "Ti", "Ti", "Re", "Re", "Re", "Re", "Re", "Re", "Ti", "Ti", "Ti", "Ti", "Ti", "Ti", "Re", "Re", "Re", "Re", "Re", "Re", "Ti", "Ti", "Ti", "Ti", "Ti", "Ti", "Re", "Re", "Re", "Re", "Re", "Re"], "cartesian_positions_angstrom": [[4.659, 8.564, -17.322], [1.553, 8.564, -17.322], [1.553, 1.992, -17.299], [4.659, 1.992, -17.299], [1.553, 5.272, -17.248], [4.659, 5.272, -17.248], [3.106, 0.306, -15.839], [0.0, 0.306, -15.839], [3.106, 7.032, -15.711], [6.212, 7.032, -15.711], [3.106, 3.518, -15.682], [6.212, 3.518, -15.682], [4.659, 8.814, -14.359], [1.554, 8.814, -14.359], [1.554, 1.689, -14.286], [4.66, 1.689, -14.286], [1.554, 5.314, -14.303], [4.659, 5.314, -14.303], [0.0, 0.26, -13.497], [3.106, 0.26, -13.497], [0.001, 3.462, -12.96], [3.107, 3.462, -12.96], [3.106, 7.139, -12.921], [0.0, 7.139, -12.921], [3.106, 5.319, -12.756], [0.0, 5.319, -12.756], [0.0, 9.921, -11.507], [3.106, 9.921, -11.507], [3.106, 8.02, -11.233], [0.0, 8.02, -11.233], [3.106, 3.139, -11.088], [0.0, 3.139, -11.088], [3.106, 5.013, -10.944], [0.0, 5.013, -10.944], [4.659, 0.562, -10.514], [1.553, 0.562, -10.514], [4.659, 2.458, -10.338], [1.553, 2.458, -10.338], [1.553, 7.506, -10.297], [4.659, 7.506, -10.297], [4.659, 5.63, -10.155], [1.553, 5.63, -10.155], [4.659, 9.97, -8.628], [1.553, 9.97, -8.628], [4.659, 8.089, -8.517], [1.553, 8.089, -8.517], [1.553, 3.064, -8.51], [4.659, 3.064, -8.51], [4.659, 4.969, -8.424], [1.553, 4.969, -8.424], [3.106, 0.595, -7.688], [6.212, 0.595, -7.688], [3.106, 2.485, -7.628], [6.212, 2.485, -7.628], [6.212, 7.491, -7.622], [3.106, 7.491, -7.622], [0.0, 5.582, -7.567], [3.106, 5.582, -7.567], [3.106, 0.019, -5.861], [3.106, 8.069, -5.827], [3.106, 4.981, -5.803], [3.106, 3.081, -5.827], [6.212, 0.019, -5.861], [6.212, 8.069, -5.827], [6.212, 4.981, -5.803], [6.212, 3.081, -5.827], [1.553, 7.475, -4.931], [1.553, 5.576, -4.931], [1.553, 2.501, -4.931], [1.553, 0.602, -4.931], [4.659, 7.475, -4.931], [4.659, 5.576, -4.931], [4.659, 2.501, -4.931], [4.659, 0.602, -4.931], [4.659, 0.014, -3.138], [4.659, 8.062, -3.138], [4.659, 4.988, -3.138], [4.659, 3.089, -3.138], [1.553, 0.014, -3.138], [1.553, 8.062, -3.138], [1.553, 4.988, -3.138], [1.553, 3.089, -3.138], [3.106, 7.475, -2.242], [3.106, 5.576, -2.242], [3.106, 2.501, -2.242], [3.106, 0.602, -2.242], [6.212, 7.475, -2.242], [6.212, 5.576, -2.242], [6.212, 2.501, -2.242], [6.212, 0.602, -2.242], [6.212, 0.014, -0.448], [6.212, 8.062, -0.448], [6.212, 4.988, -0.448], [6.212, 3.089, -0.448], [3.106, 0.014, -0.448], [3.106, 8.062, -0.448], [3.106, 4.988, -0.448], [3.106, 3.089, -0.448], [4.659, 7.475, 0.448], [4.659, 5.576, 0.448], [4.659, 2.501, 0.448], [4.659, 0.602, 0.448], [1.553, 7.475, 0.448], [1.553, 5.576, 0.448], [1.553, 2.501, 0.448], [1.553, 0.602, 0.448], [1.553, 0.014, 2.242], [1.553, 8.062, 2.242], [1.553, 4.988, 2.242], [1.553, 3.089, 2.242], [4.659, 0.014, 2.242], [4.659, 8.062, 2.242], [4.659, 4.988, 2.242], [4.659, 3.089, 2.242], [6.212, 7.475, 3.138], [6.212, 5.576, 3.138], [6.212, 2.501, 3.138], [6.212, 0.602, 3.138], [3.106, 7.475, 3.138], [3.106, 5.576, 3.138], [3.106, 2.501, 3.138], [3.106, 0.602, 3.138], [3.106, 0.014, 4.931], [3.106, 8.062, 4.931], [3.106, 4.988, 4.931], [3.106, 3.089, 4.931], [6.212, 0.014, 4.931], [6.212, 8.062, 4.931], [6.212, 4.988, 4.931], [6.212, 3.089, 4.931], [1.553, 7.467, 5.804], [1.553, 5.568, 5.828], [1.553, 2.505, 5.861], [1.553, 0.608, 5.828], [4.659, 7.467, 5.804], [4.659, 5.568, 5.828], [4.659, 2.505, 5.861], [4.659, 0.608, 5.828], [4.659, 8.068, 7.568], [1.553, 8.068, 7.568], [4.659, 9.978, 7.624], [1.553, 9.978, 7.624], [4.659, 4.972, 7.629], [1.553, 4.972, 7.629], [4.659, 3.082, 7.689], [1.553, 3.082, 7.689], [3.106, 7.456, 8.426], [6.212, 7.456, 8.426], [3.106, 5.55, 8.512], [6.212, 5.55, 8.512], [6.212, 0.629, 8.519], [3.106, 0.629, 8.519], [0.0, 2.51, 8.63], [3.106, 2.51, 8.63], [3.106, 8.116, 10.158], [0.0, 8.116, 10.158], [0.0, 9.993, 10.3], [3.106, 9.993, 10.3], [0.0, 4.945, 10.341], [3.106, 4.945, 10.341], [0.0, 3.048, 10.516], [3.106, 3.048, 10.516], [1.553, 7.5, 10.948], [4.659, 7.5, 10.948], [4.659, 5.625, 11.09], [1.553, 5.625, 11.09], [4.659, 0.56, 11.236], [1.553, 0.56, 11.236], [1.554, 2.461, 11.511], [4.659, 2.461, 11.511], [1.553, 7.805, 12.76], [4.659, 7.805, 12.76], [4.659, 9.625, 12.924], [1.553, 9.625, 12.924], [4.66, 5.948, 12.964], [1.553, 5.948, 12.964], [1.554, 2.746, 13.501], [4.66, 2.746, 13.501], [3.106, 7.799, 14.308], [0.0, 7.799, 14.308], [3.107, 4.175, 14.291], [0.001, 4.175, 14.291], [3.106, 1.353, 14.364], [0.0, 1.353, 14.364], [4.659, 6.002, 15.687], [1.553, 6.002, 15.687], [4.659, 9.516, 15.717], [1.553, 9.516, 15.717], [1.553, 2.79, 15.844], [4.659, 2.79, 15.844], [3.106, 7.754, 17.254], [0.001, 7.754, 17.254], [3.106, 4.475, 17.305], [6.212, 4.475, 17.305], [3.106, 1.1, 17.327], [0.0, 1.1, 17.327], [1.555, 6.118, 18.768], [1.555, 2.79, 18.81], [1.555, 9.392, 18.777], [4.661, 6.118, 18.768], [4.66, 2.79, 18.81], [4.661, 9.392, 18.777], [0.003, 4.465, 20.292], [0.003, 1.108, 20.292], [0.003, 7.749, 20.292], [3.109, 4.465, 20.292], [3.109, 1.108, 20.292], [3.109, 7.749, 20.292], [1.558, 6.115, 21.816], [1.558, 2.787, 21.774], [1.558, 9.389, 21.808], [4.664, 6.115, 21.816], [4.664, 2.787, 21.774], [4.664, 9.389, 21.808]]}}], "notes_on_the_results": {"notes": ["the search could add or remove atoms at the chemical potentials given, as if from a reservoir, and the interface energy includes what that gained; had the two crystals been their only source, with pure elements left over, the same cells would give 2.34 J/m², or less if those elements reacted in turn"]}, "run_times": ["structure search with the learned potential PET-MAD (214 atoms): 881 s on 16 vCPUs (AMD EPYC).", "r²SCAN relaxation in our DFT code (214 atoms): 251 s on 16 vCPUs (Intel Xeon).", "r²SCAN single point in our DFT code (214 atoms): 1,251 s on 16 vCPUs (AMD EPYC)."]}